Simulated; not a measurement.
{"material": "perovskite SrTiO₃ with 1 Al for Ti and 1 F for O in 4 formula units, in the lowest arrangement found, stress-free", "wanted": "its permittivity, soft modes and gap, as a capacitor's dielectric", "series": ["perovskite SrTiO₃ with n times 1 Al for Ti and 1 F for O, in the lowest arrangement found, stress-free: the share changes", "perovskite SrTiO₃ with 1 Al for Ti in 4 formula units, made neutral, in the lowest arrangement found, stress-free: what makes it neutral changes", "perovskite SrTiO₃ with 1 M for Ti and 1 F for O in 4 formula units, in the lowest arrangement found, stress-free: M changes"], "method": "Plane-wave PAW DFT in VASP 6.6.1 (a patched build, r10), at 0 K and without spin, in a neutral periodic cell, Sr₄Ti₃AlO₁₁F. It has a cutoff of 600 eV, mostly the GW potentials, a correction for Pulay stress, and 16 k-points, moved a quarter of a step off Γ. The learned potential PET-MAD relaxed all 4 distinct arrangements of the added and missing atoms. It then searched for distortions from 37 shaken starts, and PBEsol relaxed its lowest 2 minima and went on from the lowest. Each functional relaxed the atoms and the lattice itself, and went on downhill wherever a vibration at Γ was unstable, alone or with a strain, whose stiffness was taken from the learned potential. So only distortions with this cell's period were tried. Force constants are by central differences: along all 57 directions in PBEsol, and along the soft and polar ones (12 in r²SCAN+rVV10 and 14 in the LDA) in the others, with PBEsol's between the rest. Optical permittivities and Born charges are by perturbation theory, which VASP doesn't have for meta-GGAs. So each permittivity that is labelled r²SCAN+rVV10 has that functional's structure and forces, but PBEsol's optical part and Born charges on that structure. For fields of 1 MV/cm, the atoms are relaxed at fixed strain under the field's forces on their zero-field Born charges, with the symmetry that the field leaves. Gaps are on a finer mesh through Γ. A hybrid's is for the r²SCAN+rVV10 structure, as PBEsol's gap there plus the hybrid's change from it on a coarse mesh. The dielectric-dependent hybrid is PBE0 with its share of exact exchange set to 1 over PBEsol's mean optical permittivity there.", "definitions": "Permittivities are relative and at fixed strain, for one domain with classical ions at 0 K, and have no part from moving walls, hopping defects or carriers. a, b and c are the conventional axes of the ideal perovskite structure, as this cell deforms them. Where it shears them, values along a, b and c are along the three perpendicular directions that lie nearest to them. A mean is a third of the trace. A numerical range is for every force constant being 0.1 eV/Å² stiffer or softer, and a permittivity is given as over a value where a direction that carries a dipole is too flat to resolve. The permittivity between two fields is the change in electric displacement over the change in field, each applied to the relaxed cell. An axis's soft mode is the lowest transverse vibration that gives at least a tenth of the ions' permittivity along it, or else the one that gives most. Where several give about a tenth, a slight change in the forces can change which that is. A negative frequency is an imaginary one. A polar distortion is one that allows a polarisation which the ions on their ideal sites wouldn't, and may be only a dopant's off-centring. Shifts are from the nearest ideal sites, less the anions' mean shift. Their polarisation has no part from the electrons, and includes that of the atoms that move around a dopant or vacancy, which isn't ferroelectricity. Space groups hold within 0.012 Å, and coordinations are Hoppe's effective ones. A cell's framework is the bonds of the cations on Ti's sites, up to 1.3 times each one's mean length. The cell counts as its phase while it keeps most of the ideal framework's bonds, gains few others, and keeps roughly its shape, so it may be tilted, distorted, or rebuilt around a dopant.", "known_errors": ["Against measurements, where the first method is judged by marks that were set beforehand. In these checks alone, a cell with any polar distortion counts as having a 1/ε of 0, since none of the measured crystals is ferroelectric.", "1/ε of titanates and KTaO₃ at room temperature, in r²SCAN+rVV10, PBEsol and the LDA: 5 values are off by a mean 46%, 61% and 32%, or with signs −43%, −61% and −12% (mark 20%). That misses. Scored again afterwards, with each polar cell's own permittivity: 5 values are off by a mean 36%, 42% and 32%, or with signs −33%, −41% and −12%.", "1/ε of rutile, titanates and BaZrO₃ under 50 K, in r²SCAN+rVV10, PBEsol and the LDA: 6 values are off by a mean 32%, 49% and 31%, or with signs −27%, −49% and −2.7% (mark 20%). That misses.", "1/ε between undoped oxides or their axes, in r²SCAN+rVV10, PBEsol and the LDA: 20 changes are off by 23%, 24% and 26% of their mean size (mark 50%); the sign is right in 20, 20 and 20 of 20 (mark 80%). That passes. Scored again afterwards, with each polar cell's own permittivity: 20 changes are off by 24%, 26% and 26% of their mean size; the sign is right in 20, 19 and 20 of 20.", "1/ε with doping or alloying, in rutile, perovskites and MgO, where Al in rutile has only a sign, in r²SCAN+rVV10, PBEsol and the LDA: 7 changes are off by 132%, 122% and 136% of their mean size (mark 50%); the sign is right in 8, 5 and 7 of 10 (mark 80%). That misses. Scored again afterwards, with each polar cell's own permittivity: 7 changes are off by 62%, 72% and 63% of their mean size; the sign is right in 8, 6 and 7 of 10.", "Whether a crystal, alloy or strained film is ferroelectric when cold, in r²SCAN+rVV10, PBEsol and the LDA: it's right in 17, 15 and 17 of 19 (mark 80%). That passes.", "SrTiO₃'s permittivity between ±1 MV/cm at room temperature, from a fit that is probably extrapolated, and which of two directions in rutile a field lowers more, in r²SCAN+rVV10, PBEsol and the LDA: 1 value is off by 39%, 54% and 17%, or with signs 39%, 54% and 17% (mark 30%); the sign is right in 1, 1 and 1 of 1 (mark 100%). That misses.", "Undoped oxides' soft modes at room temperature, in r²SCAN+rVV10, PBEsol and the LDA: 11 values are off by a mean 17%, 27% and 15%, or with signs −14%, −27% and −9% (mark 15%). That misses.", "Undoped oxides' lattice constants at room temperature, in r²SCAN+rVV10, PBEsol and the LDA: 12 values are off by a mean 0.2%, 0.3% and 1.2%, or with signs −0.2%, −0.3% and −1.2% (mark 0.5%). That passes.", "Undoped oxides' optical permittivity, which for the first method is PBEsol's on its structure, in r²SCAN+rVV10, PBEsol and the LDA: 7 values are off by a mean 15%, 16% and 15%, or with signs 15%, 16% and 15% (mark 10%). That misses.", "Undoped oxides' gaps, mostly optical ones, in HSE06, the dielectric-dependent hybrid, r²SCAN+rVV10, PBEsol and the LDA: 18 values are off by a mean 8%, 6%, 29%, 42% and 40%, or with signs −2.6%, 3.0%, −29%, −42% and −40% (mark 10%); 11 changes are off by 38%, 20%, 38%, 48% and 43% of their mean size (mark 50%); the sign is right in 10, 11, 10, 9 and 10 of 11 (mark 80%). That passes.", "Undoped SrTiO₃ is slightly ferroelectric here in r²SCAN+rVV10 and PBEsol, but not in the LDA, so a change that undoes this can raise its permittivity. The real crystal isn't polar even when cold, because of its ions' quantum motion, which is left out here.", "A ferroelectric cell's permittivity is that of one frozen domain. So a dopant or strain that makes it more polar can lower it here, and yet raise it at room temperature, by bringing the Curie point nearer. No such permittivity has a check against measurements.", "A finer k-mesh moved a soft mode's force constant by up to 0.1 eV/Å² in rutile, anatase and SrTiO₃, which is about 3% of a permittivity of 100, and 30% of one of 1,000. Equivalent axes can differ by as much. Four cases were repeated whole on finer meshes, which moved their gaps by under 1%.", "In the first 63 repeats in Quantum ESPRESSO, with other potentials, PBEsol's 1/ε differed by a median 3%. Soft crystals differed more: KTaO₃'s permittivity was about 330 here and 2,500 there, and BaO's 109 and 75.", "A doped cell is one arrangement, and not an average over them. So the arrangement, and the cell's shape, can decide the sign of a change, and of a trend with the share.", "The learned potential slightly favours polar forms. Of the first 135 cells that were searched again from another seed, two ended lower, by 1 and 4 meV per formula unit. "], "doubts": ["Some of these results are doubtful; see the notes after them."], "static_permittivity_along_a_b_c": {"r²SCAN+rVV10": [99.2, 99.2, 67.8], "PBEsol": [150, 150, 69.8], "LDA": [90.4, 90.4, 69.6]}, "mean_static_permittivity": {"r²SCAN+rVV10": 88.7, "PBEsol": 123, "LDA": 83.4}, "optical_permittivity_along_a_b_c": {"PBEsol on the r²SCAN+rVV10 structure": [5.35, 5.35, 5.09], "PBEsol": [5.34, 5.34, 5.07], "LDA": [5.35, 5.35, 5.13]}, "along b (the most polarisable axis in PBEsol)": {"static_permittivity's_numerical_range": {"r²SCAN+rVV10": [93.7, 107], "PBEsol": [131, "no upper bound"], "LDA": [83.9, "no upper bound"]}, "permittivity_between_fields_of_±1_MV_per_cm": {"r²SCAN+rVV10": 83.5, "PBEsol": 99.9, "LDA": 78.4}, "polarisation_gained_in_each_field_uC_per_cm2": {"r²SCAN+rVV10": [7.31, 7.31], "PBEsol": [8.76, 8.76], "LDA": [6.85, 6.85]}, "energy_stored_in_each_field_J_per_cm3": {"r²SCAN+rVV10": [3.37, 3.37], "PBEsol": [3.74, 3.74], "LDA": [3.23, 3.23]}}, "soft_mode_along_a_b_c_per_cm": {"r²SCAN+rVV10": [108, 108, 81], "PBEsol": [31, 31, 96], "LDA": [106, 106, 112]}, "its_share_of_the_ions'_permittivity": {"r²SCAN+rVV10": [0.46, 0.46, 0.19], "PBEsol": [0.11, 0.11, 0.36], "LDA": [0.37, 0.37, 0.43]}, "the_cell's_lowest_and_highest_optical_vibration_per_cm": {"PBEsol": [31, 829]}, "gap_eV": {"r²SCAN+rVV10": 2.01, "PBEsol": 1.68, "LDA": 1.7, "HSE06": 3.15, "dielectric-dependent hybrid": 3.35}, "dielectric-dependent_hybrid's_share_of_exact_exchange": 0.19, "space_group": {"r²SCAN+rVV10": "P4, whose arrangement is itself polar", "PBEsol": "P4, whose arrangement is itself polar", "LDA": "P4, whose arrangement is itself polar"}, "a_b_c_A": {"r²SCAN+rVV10": [3.853, 3.853, 3.913], "PBEsol": [3.847, 3.847, 3.917], "LDA": [3.81, 3.81, 3.876]}, "angles_deg": {"r²SCAN+rVV10": [90.0, 90.0, 90.0], "PBEsol": [90.0, 90.0, 90.0], "LDA": [90.0, 90.0, 90.0]}, "volume_per_formula_unit_A3": {"r²SCAN+rVV10": 58.09, "PBEsol": 57.96, "LDA": 56.28}, "mean_polar_shift_of_Ti_along_a_b_c_A": {"r²SCAN+rVV10": [0.0, 0.0, 0.1], "PBEsol": [0.0, 0.0, 0.106], "LDA": [0.0, 0.0, 0.085]}, "polarisation_of_the_ions'_shifts_by_formal_charges_uC_per_cm2": {"r²SCAN+rVV10": 10.0, "PBEsol": 10.7, "LDA": 8.3}, "mean_angle_at_the_anions_that_join_octahedra_deg": {"r²SCAN+rVV10": 175.1, "PBEsol": 174.1, "LDA": 173.5}, "what_explains_them_in_r²SCAN+rVV10": {"by_element": {"Sr": {"mean_bond_A": 2.725, "shortest_bond_A": 2.631, "coordination": 11.6, "largest_shift_A": 0.13, "mean_PBEsol_born_charge_along_a_b_c_e": [2.51, 2.51, 2.68]}, "Ti": {"mean_bond_A": 1.94, "shortest_bond_A": 1.812, "coordination": 5.8, "largest_shift_A": 0.19, "mean_PBEsol_born_charge_along_a_b_c_e": [6.52, 6.52, 5.94]}, "Al": {"mean_bond_A": 1.896, "shortest_bond_A": 1.87, "coordination": 6.0, "largest_shift_A": 0.04, "mean_PBEsol_born_charge_along_a_b_c_e": [4.07, 4.07, 3.38]}, "O": {"largest_shift_A": 0.16, "mean_PBEsol_born_charge_along_a_b_c_e": [-2.93, -2.93, -2.71]}, "F": {"largest_shift_A": 0.06, "mean_PBEsol_born_charge_along_a_b_c_e": [-1.38, -1.38, -2.12]}}, "framework's_bonds": {"ideal": 24, "lost": 0, "new": 0}, "valence_edge": {"over_the_mean_potential_at_the_oxygen_cores_eV": 122.54, "elements'_shares": {"O": 0.98}}, "conduction_edge": {"over_the_mean_potential_at_the_oxygen_cores_eV": 124.55, "elements'_shares": {"Ti": 0.96}}}, "changes": {"from": "perovskite SrTiO₃, stress-free", "1000 over the mean static permittivity": {"r²SCAN+rVV10": 9.8, "PBEsol": 5.0, "LDA": 10.5, "methods_agree_on_the_sign": "yes"}, "the permittivity between fields of ±1 MV/cm along the most polarisable axis": {"r²SCAN+rVV10": -155.5, "PBEsol": -167.1, "LDA": -116.6, "methods_agree_on_the_sign": "yes"}, "the gap, in eV": {"r²SCAN+rVV10": -0.37, "PBEsol": -0.44, "LDA": -0.28, "HSE06": -0.34, "dielectric-dependent hybrid": -0.07, "methods_agree_on_the_sign": "yes"}}, "r²SCAN+rVV10_structure": {"cell_A": [[3.853, 3.853, 0.0], [3.853, -3.853, 0.0], [0.0, 0.0, -7.827]], "fractional_positions": {"Sr": "0.0000 0.0000 0.4862; 0.0000 0.0000 0.0060; 0.5000 0.5000 0.4862; 0.5000 0.5000 0.0060", "Ti": "0.0000 0.5000 0.7290; 0.5000 0.0000 0.7478; 0.5000 0.0000 0.2439", "Al": "0.0000 0.5000 0.2586", "O": "0.0000 0.5000 0.4975; 0.2679 0.2734 0.7570; 0.5000 0.0000 0.5045; 0.2421 0.2512 0.2487; 0.5000 0.0000 0.0008; 0.2266 0.7679 0.7570; 0.2488 0.7421 0.2487; 0.7734 0.2321 0.7570; 0.7321 0.7266 0.7570; 0.7512 0.2579 0.2487; 0.7579 0.7488 0.2487", "F": "0.0000 0.5000 0.0106"}}, "notes_on_the_results": {"doubts": ["In PBEsol and the LDA a vibration that carries a dipole is so soft that the static permittivity along b (the most polarisable axis in PBEsol) is uncertain by more than 20%.", "In r²SCAN+rVV10 and PBEsol the cell is polar, so its permittivity may be a frozen ferroelectric's, and far from that at room temperature."]}, "run_times": ["a search with the learned potential PET-MAD (20 atoms): 91 s on 16 vCPUs (AMD EPYC).", "PBEsol relaxation in VASP, 3 runs (20 atoms): 197 to 1,313 s each on 16 vCPUs (AMD EPYC, Intel Xeon).", "PBEsol forces on displaced atoms in VASP, 2 runs (20 atoms): 912 to 1,078 s each on 16 vCPUs (AMD EPYC).", "r²SCAN+rVV10 relaxation in VASP (20 atoms): 966 s on 16 vCPUs (AMD EPYC).", "PBEsol permittivity and Born charges by perturbation theory in VASP, 2 runs (20 atoms): 559 to 596 s each on 16 vCPUs (AMD EPYC).", "r²SCAN+rVV10 forces on displaced atoms in VASP, 2 runs (20 atoms): 811 to 892 s each on 16 vCPUs (AMD EPYC, Intel Xeon).", "r²SCAN+rVV10 relaxation under constant forces in VASP (20 atoms): 1,181 s on 16 vCPUs (AMD EPYC).", "r²SCAN+rVV10 levels on a fine mesh in VASP (20 atoms): 319 s on 16 vCPUs (AMD EPYC).", "PBEsol relaxation under constant forces in VASP (20 atoms): 296 s on 16 vCPUs (AMD EPYC).", "PBEsol levels on a fine mesh in VASP, 2 runs (20 atoms): 121 to 192 s each on 16 vCPUs (AMD EPYC, Intel Xeon).", "LDA relaxation in VASP (20 atoms): 331 s on 16 vCPUs (AMD EPYC).", "LDA forces on displaced atoms in VASP, 2 runs (20 atoms): 159 to 560 s each on 16 vCPUs (AMD EPYC).", "LDA permittivity and Born charges by perturbation theory in VASP (20 atoms): 486 s on 16 vCPUs (AMD EPYC).", "LDA relaxation under constant forces in VASP (20 atoms): 211 s on 16 vCPUs (AMD EPYC).", "LDA levels on a fine mesh in VASP (20 atoms): 169 s on 16 vCPUs (AMD EPYC).", "HSE06 single point in VASP (20 atoms): 439 s on 32 vCPUs (Intel Xeon).", "dielectric-dependent hybrid single point in VASP (20 atoms): 328 s on 32 vCPUs (Intel Xeon)."]}